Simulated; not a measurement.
{"formula": "Sr4PtO6", "space_group": "R-3c", "property": "surface energy and band edges", "of": {"face": "(1 0 -1 1)", "terminations": ["Sr, with O at 0.31 Å beneath it as cut", "O, with 2 Sr at 0.24 Å beneath it as cut"]}, "method": {"name": "r²SCAN on a slab, with HSE06 for the band edges that are marked so", "program": "dft", "known_error": "In our tests on ten faces, ionisation energies were on average 0.4 eV off in HSE06 and 0.8 in r²SCAN, and up to 1.1 and 1.7 too low (MgO), and seven faces' affinities 0.3 and 0.4 eV off on average, and up to 0.9 and 1.2; the surface energy is untested."}, "notes": ["The band edges are the crystal's own, and leave out the face's states in the gap, which either side may hold.", "The cut breaks 25.3 Sr–O (2.46 to 2.76 Å) and 2.1 Pt–O (2.07 Å) bonds per nm², for the two new faces together.", "The slab's two sides differ, so its energy and stress are their means, and any pair of numbers is in the order of the terminations.", "The slab is bare and stoichiometric. A learned potential (PET-OMat) chose its cut and starting positions, from which r²SCAN relaxed it, with its middle held. A reconstruction may have been missed.", "The values leave out spin–orbit coupling.", "The remaining notes are on the crystal's structure and ground state.", "In our tests on compounds of Rh, Ir, Pd, Pt or Au with oxygen or a halogen, the gap in r²SCAN was typically 30 to 50% narrower than HSE06's, which may itself be too wide."], "values": {"mean_surface_energy_J_per_m2": 1.25, "ionisation_energy_eV": [3.91, 3.02], "electron_affinity_eV": [1.25, 0.36], "ionisation_energy_hse06_eV": [4.66, 3.77], "electron_affinity_hse06_eV": [0.7, -0.19], "filled_surface_states_above_valence_top_eV": 0.33, "empty_surface_states_below_conduction_bottom_eV": 1.38, "mean_tensile_surface_stress_averaged_over_directions_N_per_m": 0.7, "outer_atoms_move_out_from_slab_middle_A": [{"Sr": -0.29}, {"O": -0.05}]}, "structure": {"cell": {"a": 9.749, "c": 11.913}, "sites": [["Sr", "6a", 0, 0, 0.25], ["Sr", "18e", 0.368, 0, 0.25], ["Pt", "6b", 0, 0, 0], ["O", "36f", 0.0272, 0.1852, 0.4]], "relaxed_in": "r²SCAN", "starting_structure": "a measured one from the Crystallography Open Database", "slab": {"atoms": 66, "thickness_A": 20.7, "surface_cell": {"a": 6.89, "b": 6.89, "gamma": 90.1}}}, "ground_state": {"method": "r²SCAN", "program": "dft", "energy_above_hull_meV_per_atom": 0, "magnetic_order": "none"}, "run_times": {"this_property": ["The learned potential PET-OMat, first guess at the structure, which DFT may not use (22 atoms): 8 s on 4 vCPUs (Intel Xeon).", "The learned potential PET-OMat, screening and relaxations of candidate slabs, 3 runs (at most 128 atoms): from 1.7 min (1 face) to 6.2 min (12 faces) on 16 vCPUs, summing to 9.7 min.", "r²SCAN relaxation in a fixed cell, 6 runs (cell with vacuum): from 31 s (66 atoms, 6 k-points, 4 steps) to 92 s (110 atoms, 6 k-points, 6 steps) on 16 vCPUs (AMD EPYC), summing to 6.0 min.", "r²SCAN single point, 10 runs (cell with vacuum): from 19 s (66 atoms, 4 k-points) to 1.7 min (66 atoms, 25 k-points) on 16 vCPUs (AMD EPYC), summing to 7.7 min.", "r²SCAN single point, 4 runs (22 atoms): from 14 s (36 k-points) to 33 s (45 k-points) on 4 vCPUs (AMD EPYC), summing to 94 s.", "r²SCAN single point with band energies, 3 runs (cell with vacuum): from 1.8 min (110 atoms, 9 k-points, bands at 17 k-points) to 2.5 min (66 atoms, 25 k-points, bands at 20 k-points) on 16 vCPUs (AMD EPYC), summing to 6.3 min.", "r²SCAN single point with band energies, 2 runs (22 atoms, bands at 1 k-point): 14 s (3×3×3 k-mesh) and 15 s (32 k-points) on 4 vCPUs (AMD EPYC).", "HSE06 single point with band energies (22 atoms, 32 k-points, bands at 1 k-point): 43 s on 16 vCPUs (AMD EPYC).", "HSE06 single point, 3 runs (cell with vacuum): from 13 min (44 atoms, 9 k-points) to 1.8 h (66 atoms, 4 k-points) on 16 vCPUs (AMD EPYC), summing to 2.4 h.", "Together these used 46 vCPU-hours.", "These runs were for 3 cuts of its faces together."]}}